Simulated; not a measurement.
{"property": "XPS core-level shifts at a defect", "host": "zinc-blende GaP", "formula": "GaP", "space_group": "F-43m", "defect": "Cl on a site of P", "symbol": "Cl_P(0)", "charge": 0, "series": ["Core-level shifts of Cl in zinc-blende GaP", "Core-level shifts of the host's atoms around a guest on a site of P in zinc-blende GaP"], "method": "Every value is calculated by DFT, and not measured, in the plane-wave PAW program VASP 6.6.1. The cell has 216 sites, on a lattice from r²SCAN in our DFT code, with one mean-value k-point, a cutoff of 410 eV, a finer grid for the density than usual and the PAW files Cl_GW, Ga_GW and P_GW. The Ga that gets a hole has Ga_d_GW instead, whose d shell is in the valence, both with the hole and without, but not in the relaxation or the table of atoms. The start is the lowest state of this charge in an earlier search of many sites, shapes and spins, in r²SCAN and HSE06. Its relaxation is in the meta-GGA r²SCAN, as a closed shell. That state's bonds, charges and core levels are used to choose at most three atoms, within 5.5 Å of the defect. On that structure, r²SCAN, the screened hybrid HSE06 and the GGA PBEsol give each one's binding energy as the difference of two total energies (ΔSCF), without and with a whole core hole. Its electron leaves the cell, the valence electrons relax, and the atoms and the other core electrons are held. The hole has no spin, and there is no spin–orbit coupling. Such an energy holds a constant of the PAW file, so only its shift is given, from a reference in the same supercell. Our own code aligns each cell with the perfect one by its far atoms' core levels, and takes out the potential of a charged defect's images, as Kumagai and Oba's point charges (Phys. Rev. B 89, 195205) in the crystal's calculated static permittivity. Bader charges are from critic2, with the smooth valence density summed in the whole density's basins, so they can differ from all-electron ones. The warm-ups start from neutral atoms' density, which in a charged cell draws a harmless warning from VASP's mixer (BRMIX).", "definitions": "A positive shift is to a higher binding energy. It's that between two peaks of one sample, with one Fermi level, in the limit of few defects. A defect that moves the Fermi level also moves all the peaks together, which isn't counted. A charged defect's own potential is counted, with no screening by free carriers or by a nearby defect of the other sign. The initial-state part is from the Kohn–Sham core level in the ground state, and the screening part is the rest, which is negative where the electrons screen the hole better than at the reference. The final state is the one that an SCF with a closed shell reached, and there are no satellites, widths or intensities. Few atoms lie beside a dilute defect, so a shift doesn't show that its peak could be seen. A small v is a vacancy.", "lab_check": "This method missed its lab check, whose mark was a mean miss of 25%. On 36 shifts of a host's atom with one or two known bonds changed, r²SCAN's mean miss was 0.63 eV, or 56% of the measured shifts' mean size (59% in HSE06 and 52% in PBEsol). Of the 34 that were measured at 0.3 eV or more, it gave 33 the right sign and 1 almost no shift, but it gave the smaller shift of Si–H in silicon the wrong sign. All are lines of O, C, Si, Ge or As, so no metal's line was checked, and none was measured at a lone defect in a bulk crystal. They are of the same bond at a surface, at an interface or in a film, where its strain, screening and charge differ. Our shift was too large in 13 of the 14 where our defect was charged (mostly O–H), and too small in 15 of the 22 where it was neutral. On 6 shifts between two forms of a guest, mostly in heavily doped or implanted samples, r²SCAN's mean miss was 2.55 eV (89%), with every sign right. Most of that miss is from two shifts in SiO₂ between forms of opposite charge, which it made about 2.5 times too large.", "known_error": "In our tests in r²SCAN, a cell about twice as large moved 35 shifts at 16 charged defects by a mean 0.02 eV (1.5% of their mean size) and at most 0.08, and 12 shifts at 6 neutral ones by a mean 0.04 eV (6%) and at most 0.15, at a deep defect in silicon. A cutoff of 600 eV with harder PAW files for the light elements moved 20 shifts by a mean 0.01 eV (0.7%). Like atoms' core levels in the perfect cells differ by up to 0.04 eV, and mostly by under 0.01, so a shift of under 0.1 eV means little. Searching 47 defects again, with three times the random moves, found a state that was over 0.1 eV lower at 5 of their 154 stable charges (3%), all in oxides.", "notes": ["With one k-point, atoms that should be alike beside a deep defect in silicon can differ in their places and shifts, and the most shifted of them is the one given. This host has shown the same error.", "In our tests on a few gas molecules, the frozen core of this PAW file for P made P 2p shifts about 8% larger than all-electron ΔSCF's in PySCF."], "lines": [{"line": "Cl 2p", "atom": "Cl1", "which": "the defect's own Cl", "neighbours_in_r²SCAN": "4 Ga at 2.37 to 2.90 Å", "Bader_charge_in_r²SCAN_e": -0.65, "against": "the line of Cl_P(+2) in the same crystal", "shift_eV": {"r²SCAN": -1.26, "HSE06": -1.27, "PBEsol": -1.14}, "agreement_between_methods": "The three methods agree on the sign. They span 0.13 eV, or 11% of their mean size.", "parts_in_r²SCAN_eV": {"initial_state": -1.39, "screening": 0.13}, "alignment_and_images_included_in_r²SCAN_eV": -0.41, "reference_sites_in_r²SCAN": [{"neighbours": "4 Ga at 2.66 to 2.68 Å", "Bader_charge_e": -0.63}]}, {"line": "Ga 2p", "atom": "Ga5", "which": "the Ga whose bonds the defect changes most, or one of several such, which is on or near a site of its own, 2.9 Å from the nearest part of the defect", "neighbours_in_r²SCAN": "3 P at 2.37 to 2.65 Å, 1 Ga at 2.71 Å and 1 Cl at 2.90 Å", "Bader_charge_in_r²SCAN_e": 0.62, "against": "the line of Ga in the perfect crystal", "shift_eV": {"r²SCAN": -0.34, "HSE06": -0.31, "PBEsol": -0.32}, "agreement_between_methods": "The three methods agree on the sign. They span 0.03 eV, or 9% of their mean size.", "parts_in_r²SCAN_eV": {"initial_state": -0.24, "screening": -0.1}, "alignment_and_images_included_in_r²SCAN_eV": 0.0, "reference_sites_in_r²SCAN": [{"neighbours": "4 P at 2.36 Å", "Bader_charge_e": 0.8}]}, {"line": "P 2p", "atom": "P10", "which": "the P whose bonds the defect changes most, or one of several such, which is on or near a site of its own, 3.7 Å from the nearest part of the defect", "neighbours_in_r²SCAN": "4 Ga at 2.37 to 2.66 Å", "Bader_charge_in_r²SCAN_e": -0.78, "against": "the line of P in the perfect crystal", "shift_eV": {"r²SCAN": -0.13, "HSE06": -0.12, "PBEsol": -0.11}, "agreement_between_methods": "The three methods agree on the sign. They span 0.02 eV, or 17% of their mean size.", "parts_in_r²SCAN_eV": {"initial_state": -0.01, "screening": -0.12}, "alignment_and_images_included_in_r²SCAN_eV": 0.0, "reference_sites_in_r²SCAN": [{"neighbours": "4 Ga at 2.36 Å", "Bader_charge_e": -0.8}]}], "structure_in_r²SCAN": {"shape": "One Cl lies 0.96 Å from a 4-fold site of P, with 4 Ga at 2.37 to 2.90 Å. Of the host's other atoms, these have drawn together: Ga–Ga from 3.86 to 2.71 Å.", "largest_force_eV_per_Å": 0.02, "triplet_above_the_closed_shell_at_this_structure_and_k_point_eV": 1.7, "references": {"Cl_P(+2)": "One Cl lies on a 4-fold site of P, with 4 Ga at 2.66 to 2.68 Å."}, "primitive_cell_Å": ["2.7260 -2.7260 0.0000", "-2.7260 0.0000 -2.7260", "2.7260 2.7260 0.0000"], "supercell_matrix": [[-3, -6, -3], [-3, 0, 3], [-3, 0, -3]], "nearest_image_Å": 16.4}, "run_times": ["r²SCAN relaxation in VASP, with core levels and a triplet's single point, 2 runs (216 atoms): 1,103 to 1,604 s each on 16 vCPUs (AMD EPYC).", "r²SCAN relaxation of the perfect cell in VASP, with core levels (216 atoms): 505 s on 16 vCPUs (AMD EPYC).", "r²SCAN single point in VASP, and its Bader charges in critic2, 3 runs (216 atoms): 675 to 823 s each on 16 vCPUs (AMD EPYC, Intel Xeon).", "r²SCAN single points without a core hole and with each, in VASP, from a semilocal warm-up, 5 runs (216 atoms): 902 to 1,375 s each on 16 vCPUs (AMD EPYC, Intel Xeon).", "HSE06 single point without a core hole, in VASP, from a semilocal warm-up, 5 runs (216 atoms): 1,382 to 2,144 s each on 16 vCPUs (AMD EPYC).", "HSE06 single point with a core hole, in VASP, from a semilocal warm-up, 6 runs (216 atoms): 1,574 to 2,580 s each on 16 vCPUs (AMD EPYC, Intel Xeon).", "PBEsol single points without a core hole and with each, in VASP, from a semilocal warm-up, 5 runs (216 atoms): 355 to 626 s each on 16 vCPUs (AMD EPYC, Intel Xeon).", "PBEsol single point without a core hole, in VASP, from a semilocal warm-up (216 atoms): 176 s on 16 vCPUs (Intel Xeon)."]}